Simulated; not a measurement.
{"formula": "NaLi3Si6", "space_group": "Pnma", "property": "Seebeck coefficient against doping and temperature", "of": {"carriers": "electrons"}, "method": {"name": "Boltzmann equation at a constant relaxation time, on r²SCAN's bands with spin–orbit coupling", "program": "The DFT code and BoltzTraP2 26.3.1", "known_error": "In our tests on 18 doped crystals with gaps under 1 eV in r²SCAN, it missed 76 measured coefficients by 24 μV/K in the median, and nine in ten by under 100. Our checks add no k-points between the lines that a note describes, so a value can occasionally be off by several times what they show, above all where many bands cross near an edge, as in a supercell."}, "notes": ["The undoped values hang on the gap, and the coefficient above all on the assumption that electrons and holes have the same relaxation time.", "Each mass is that of one parabolic band with as many electrons and the same conductivity or Seebeck coefficient. Those are of the electrons alone, and count the undoped crystal's own among them.", "The values without an axis are for grains of all orientations side by side.", "While one sign of carrier conducts, the coefficient depends on how the relaxation time changes with energy, and not on its length. The second set of values has scattering in proportion to the density of states, which in doped crystals missed measurements by more, nearly always falling short, and sometimes had the wrong sign.", "The highest power factor is sought among the dopings of 10¹⁷ to 10²¹ per cm³ that give the coefficient the carriers' own sign, and leave the Fermi level within 0.5 eV of the gap.", "Doping only moves the Fermi level in the static crystal's bands, which is crude at 10²¹ per cm³. Phonon drag and polarons are left out, and whether the crystal can be so doped or so heated isn't calculated."], "caution": "Some of these results are doubtful; see the notes after them.", "structure": {"cell": {"a": 17.921, "b": 3.793, "c": 10.296}, "sites": [["Na", "4c", 0.0762, 0.25, 0.2494], ["Li", "4c", 0.028, 0.25, 0.5915], ["Li", "4c", 0.1873, 0.25, 0.9365], ["Li", "4c", 0.4323, 0.25, 0.5145], ["Si", "4c", 0.0547, 0.25, 0.8334], ["Si", "4c", 0.1959, 0.25, 0.4758], ["Si", "4c", 0.2488, 0.25, 0.2576], ["Si", "4c", 0.2944, 0.25, 0.64], ["Si", "4c", 0.3822, 0.25, 0.0039], ["Si", "4c", 0.3829, 0.25, 0.2416]], "relaxed_in": "r²SCAN", "starting_structure": "a calculated one from the Materials Project"}, "values": {"net_doping_per_cm3": [1e+18, 1e+19, 1e+20, 1e+21], "seebeck_coefficient_microvolt_per_K": {"300 K": [-504, -376, -184, -48], "600 K": [-2, -203, -256, -91], "900 K": [3, -41, -240, -128]}, "seebeck_coefficient_with_scattering_by_density_of_states_microvolt_per_K": {"300 K": [-301, -344, -151, -29], "600 K": [213, 88, -195, -69], "900 K": [160, 148, -67, -95]}, "seebeck_coefficient_by_axis_microvolt_per_K": {"a": {"300 K": [null, null, null, null], "600 K": [183, null, -241, null], "900 K": [152, 127, -132, null]}, "b": {"300 K": [-549, -372, -182, -61], "600 K": [-249, -356, -272, -113], "900 K": [-201, -238, -303, -154]}, "c": {"300 K": [-511, -379, -185, -32], "600 K": [7, -192, -243, -62], "900 K": [35, -7, -208, -89]}}, "conductivity_over_relaxation_time_1e18_per_ohm_m_s": {"300 K": [0.035, 0.32, 3.4, 30], "600 K": [0.52, 0.59, 3.3, 28], "900 K": [2.0, 2.0, 3.5, 27]}, "conductivity_over_relaxation_time_by_axis_1e18_per_ohm_m_s": {"a": {"300 K": [null, null, null, 16], "600 K": [0.57, 0.47, 1.8, null], "900 K": [2.2, 2.0, 2.1, null]}, "b": {"300 K": [0.048, 0.46, 4.7, 46], "600 K": [0.45, 0.69, 4.7, 47], "900 K": [1.9, 2.0, 5.2, 48]}, "c": {"300 K": [0.037, 0.34, 3.6, 29], "600 K": [0.54, 0.6, 3.3, 25], "900 K": [2.1, 2.0, 3.3, 22]}}, "undoped_seebeck_coefficient_microvolt_per_K": {"300 K": 90, "600 K": 24, "900 K": 8}, "undoped_seebeck_coefficient_with_scattering_by_density_of_states_microvolt_per_K": {"300 K": 394, "600 K": 221, "900 K": 162}, "undoped_seebeck_coefficient_by_axis_microvolt_per_K": {"a": {"300 K": 367, "600 K": 197, "900 K": 154}, "b": {"300 K": -338, "600 K": -227, "900 K": -196}, "c": {"300 K": 67, "600 K": 33, "900 K": 39}}, "undoped_conductivity_over_relaxation_time_1e18_per_ohm_m_s": {"300 K": 0.016, "600 K": 0.53, "900 K": 2.0}, "undoped_conductivity_over_relaxation_time_by_axis_1e18_per_ohm_m_s": {"a": {"300 K": 0.02, "600 K": 0.6, "900 K": 2.2}, "b": {"300 K": 0.012, "600 K": 0.44, "900 K": 1.9}, "c": {"300 K": 0.016, "600 K": 0.54, "900 K": 2.1}}, "undoped_carriers_of_each_sign_per_cm3": {"300 K": 1.9e+17, "600 K": 6.4e+18, "900 K": 2.7e+19}, "fermi_level_above_the_conduction_band_bottom_eV": {"300 K": [-0.11, -0.05, 0.02, 0.18], "600 K": [-0.17, -0.14, -0.02, 0.17], "900 K": [-0.2, -0.18, -0.08, 0.16]}, "conductivity_mass_in_electron_masses": {"300 K": [0.88, 0.88, 0.84, 0.93], "600 K": [0.87, 0.87, 0.87, 0.99], "900 K": [0.92, 0.92, 0.93, 1.0]}, "seebeck_mass_in_electron_masses": {"300 K": [1.9, 1.9, 1.8, 1.6], "600 K": [1.8, 1.7, 1.7, 1.6], "900 K": [1.7, 1.7, 1.7, 1.6]}, "highest_power_factor_over_relaxation_time_1e10_W_per_m_K2_s": {"300 K": 12, "600 K": 29, "900 K": 46}, "doping_at_that_power_factor_per_cm3": {"300 K": 2e+20, "600 K": 4e+20, "900 K": 7e+20}, "seebeck_coefficient_at_that_power_factor_microvolt_per_K": {"300 K": -130, "600 K": -155, "900 K": -152}, "gap_of_these_bands_eV": 0.27}, "ground_state": {"method": "r²SCAN", "program": "dft", "energy_above_hull_meV_per_atom": 0, "magnetic_order": "none"}, "notes_on_the_results": {"notes": ["The undoped crystal's own electrons and holes change the coefficient by 10 μV/K or more up to 10¹⁸ per cm³ at 300 K, up to 10¹⁹ at 600 K and up to 10²⁰ at 900 K, and the second set's often at heavier doping and lower temperature too. Those values, of which some even have their sign reversed, hang on the gap, and on giving electrons and holes the same relaxation time. r²SCAN usually makes a gap too narrow. HSE06 gives these bands a gap of 0.47 eV.", "The bands have a gap of 0.27 eV, against a gap of 0.27 eV without spin–orbit coupling.", "The sums count the calculated bands' states within 1.2 eV of the band edges, with BoltzTraP2's limit on the Fermi function's argument (fd._FD_XMAX) set to 60. For the second set, our script finds the mean squared velocity at each energy in bins of 0.005 meV, on up to eight randomly shifted k-meshes.", "BoltzTraP2 interpolated the bands from 630 k-points that symmetry leaves distinct, and misses further points near the edges by about 2 meV. The crystal's lattice planes lie up to 17.9 Å apart, so each k-point near a band edge was put on a line of 16 across the zone, at right angles to those planes. As a check, the sums were repeated with lines of half as many, and with a Fourier series that is smoother from one line to the next, and on a coarser mesh of the interpolated bands, each time with other random shifts. That changes the given tables of Seebeck coefficients and conductivities by 5% or less, with a coefficient's size taken as at least 86 μV/K and at most 500. Any that it changes by over 5%, or doesn't give, is null, as is an axis's coefficient wherever its conductivity is. So is any mass or power factor that rests on one, or itself changes by over 10%, or whose best doping isn't settled.", "The remaining notes are on the crystal's structure and ground state.", "In r²SCAN, a gap as narrow as this crystal's is often half the real one, or less."]}, "run_times": {"this_property": ["r²SCAN+SOC single point with band energies, 3 runs (40 atoms, 36 k-points): from 55 s (bands at 99 k-points) to 3.1 min (bands at 136 k-points) on 16 vCPUs, summing to 5.2 min.", "r²SCAN+SOC single point with band energies, 2 runs (40 atoms, 36 k-points): 4.1 min (bands at 209 k-points) and 4.8 min (bands at 210 k-points) on 16 vCPUs (Intel Xeon).", "BoltzTraP2, band interpolation and Boltzmann transport, 4 runs (40 atoms, 22 bands): from 7 s (328 irreducible k-points) to 45 s (630 irreducible k-points) on 4 vCPUs (Intel Xeon), summing to 93 s.", "Together these used 3.8 vCPU-hours."]}}